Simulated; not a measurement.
{"formula": "LaAgC", "space_group": "C2/m", "property": "plasma frequency and Fermi velocity", "method": {"name": "r²SCAN", "program": "The DFT code and BoltzTraP2 26.3.1", "known_error": "In our tests on 28 metals, its plasma frequencies missed the measured ones by 13% in the median and were mostly too high, most of all in the magnets Fe and FeSn, at 1.7 and 2.6 times the measured."}, "notes": ["BoltzTraP2 interpolated the bands from 432 irreducible k-points. The sums over the Fermi surface are at 300 K, without spin–orbit coupling. The plasma frequency is Drude's, unscreened. All electrons are taken to have one mean free path λ, which isn't calculated. Correlations that make electrons heavier are left out."], "structure": {"cell": {"a": 8.359, "b": 4.143, "c": 7.449, "beta": 104.1}, "sites": [["La", "4i", 0.1066, 0, 0.3112], ["Ag", "4i", 0.3526, 0, 0.0367], ["C", "4i", 0.4197, 0, 0.4588]], "relaxed_in": "r²SCAN", "starting_structure": "a calculated one from the Alexandria database"}, "values": {"plasma_frequency_eV": 3.1, "rms_fermi_velocity_1e5_m_per_s": 4.22, "resistivity_times_mean_free_path_1e-16_ohm_m2": 23.5, "lowest_plasma_frequency_eV": 2.37, "highest_plasma_frequency_eV": 3.69, "resistivity_times_mean_free_path_along_best_axis_1e-16_ohm_m2": 16.5, "resistivity_times_mean_free_path_along_worst_axis_1e-16_ohm_m2": 37.5}, "ground_state": {"method": "r²SCAN", "program": "dft", "energy_above_hull_meV_per_atom": 47, "magnetic_order": "none"}, "notes_on_the_results": {"notes": ["The plasma frequency is 3.69 eV at 2° from the normal to the bc plane, 3.11 along b and 2.37 at 2° from c, with a root mean square of 3.10. On their own k-mesh, these sums have 0.43 states per eV and atom at the Fermi level.", "The resistivity times λ is 16.5 × 10⁻¹⁶ Ω m² at 5° from a, 24.6 along b and 37.5 at 5° from the normal to the ab plane, with a harmonic mean of 23.5."]}, "run_times": {"this_property": ["r²SCAN single point with band energies (6 atoms, 384 k-points, bands at 164 k-points): 22 s on 4 vCPUs (Intel Xeon).", "r²SCAN single point with band energies, 2 runs (6 atoms, 384 k-points): 12 s (bands at 432 k-points) and 17 s (bands at 320 k-points) on 16 vCPUs (Intel Xeon).", "BoltzTraP2, band interpolation and Boltzmann transport, 2 runs (6 atoms, 4 bands): 3 s (164 irreducible k-points) and 3 s (432 irreducible k-points) on 4 vCPUs (AMD EPYC).", "Together these used 9.6 vCPU-minutes."]}}